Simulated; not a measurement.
{"formula": "ZnTiF6", "space_group": "R-3", "property": "elastic stiffness", "method": {"name": "r²SCAN, from the stresses under strains of about 1% with the atoms relaxed, at 0 K", "program": "our DFT code", "known_error": "In our tests of r²SCAN on semiconductors and insulators without moments, the bulk modulus was typically 6% from the measured one (167 crystals), and the shear modulus 4%, mostly too high (57)."}, "notes": ["The constants are the independent ones, in Voigt's notation, with x along a and y in the plane of a and b.", "The first three moduli are a polycrystal's, as Hill's means of Reuss's and Voigt's bounds, and they give the sound speeds and the Debye temperature. The hydrostatic bulk modulus is a single crystal's, in the limit of zero pressure. The minimum conductivity is Cahill's estimate of what vibrations alone would carry in the same solid fully disordered, at high temperature, and isn't the crystal's.", "An elastically stable crystal can still have unstable vibrations.", "The remaining notes are on the crystal's structure and ground state.", "The gap of a halide in r²SCAN is typically 25 to 35% too narrow, by our tests."], "caution": "Some of these results are doubtful; see the notes after them.", "structure": {"cell": {"a": 5.147, "c": 13.513}, "sites": [["Zn", "3a", 0, 0, 0], ["Ti", "3b", 0, 0, 0.5], ["F", "18f", 0.0135, 0.4004, 0.2468]], "relaxed_in": "r²SCAN", "starting_structure": "a calculated one from the Materials Project"}, "values": {"bulk_modulus_GPa": 20.1, "shear_modulus_GPa": 28.9, "young_modulus_GPa": 58.6, "poisson_ratio": 0.01, "elastically_stable": true, "elastic_constants_GPa": {"C11": 50.4, "C12": -19.3, "C13": 19.1, "C33": 85.8, "C44": 42.0, "C14": -18.9, "C15": -4.2}, "density_g_per_cm3": 3.65, "hydrostatic_bulk_modulus_GPa": 15.3, "bulk_modulus_bounds_GPa": [15.3, 24.9], "shear_modulus_bounds_GPa": [22.9, 34.9], "universal_anisotropy_index": 3.3, "bulk_over_shear_modulus": 0.7, "young_moduli_along_x_y_z_GPa": [31.5, 31.5, 62.3], "linear_compressibilities_along_x_y_z_per_TPa": [34.4, 34.4, -3.66], "longitudinal_sound_speed_km_per_s": 4.01, "transverse_sound_speed_km_per_s": 2.81, "mean_sound_speed_km_per_s": 3.05, "debye_temperature_K": 388, "minimum_lattice_thermal_conductivity_W_per_m_K": 0.97}, "ground_state": {"method": "r²SCAN", "program": "our DFT code", "energy_above_hull_meV_per_atom": 0, "magnetic_order": "none"}, "notes_on_the_results": {"notes": ["The crystal is so anisotropic that its polycrystal's moduli are only a rough guide.", "The remaining notes are on the crystal's structure and ground state.", "An estimate puts this formula's other structure higher. It rests on a stored DFT result in ABINIT's r²SCAN, shifted by a fit to the scale of our DFT code's r²SCAN. Only the shift depends on a structure that a learned potential relaxed."]}, "run_times": {"this_property": ["Our DFT code, r²SCAN relaxation in a fixed cell for the elastic constants, 4 runs (8 atoms, 6×6×6 k-mesh, 4 steps): 12 to 15 s each on 16 vCPUs (AMD EPYC), summing to 55 s.", "Our DFT code, r²SCAN relaxation in a fixed cell for the elastic constants (8 atoms, 6×6×6 k-mesh, 1 step): 10 s on 4 vCPUs (AMD EPYC).", "Together these used 15 vCPU-minutes."]}}